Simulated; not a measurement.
{"property": "capture of carriers at a defect's level", "host": "β-Si₃N₄", "formula": "Si3N4", "space_group": "P6_3/m", "defect": "C on a site of N next to Ge on a site of Si", "symbol": "C_N–Ge_Si", "level": "(0/-1)", "lies_on": "site 2 of N's 2 kinds (3 Si at a mean 1.74 Å in the crystal)", "method": "Every value is calculated by DFT, and not measured, in our plane-wave PAW DFT code. Each is under its method's name: the screened hybrid HSE06; DD-r²SCAN, which is r²SCAN with a share of 1/ε∞ = 0.248 of unscreened exact exchange; the middle-range hybrid HISS; or plain r²SCAN, whose gap is too narrow. The cell has 168 sites, on r²SCAN's lattice, with one mean-value k-point and smooth cutoffs centred on 480 eV (HSE06 and HISS) and 510 eV (DD-r²SCAN and r²SCAN). Each charge's start came from a search of many sites, shapes and spins in r²SCAN and HSE06, on an earlier build. HSE06 relaxed those starts. To find two states that a downhill path joins, one charge's structure is then given the other charge and relaxed. Each method relaxed both states at those spins, and followed each along the line through the minima, with closed shells kept unpolarised. Lower electronic states were searched for at both minima's structures, and not at the other points. The points take a looser SCF tolerance than the default, which moved a test's energy by under 0.2 meV. Where the carrier leaves its orbital on the defect, the difference of the two curves is extended as a straight line. Levels have Kumagai and Oba's correction (Phys. Rev. B 89, 195205), and count from that method's own band edges. The ions beyond the cell are added, as a second vibration that a point charge displaces, to the relaxation energies, Huang–Rhys factors, light, barriers and cross-sections. Cross-sections follow Alkauskas, Yan and Van de Walle (Phys. Rev. B 90, 075202), on each method's anharmonic curves. All take HSE06's electron–phonon coupling with the bands within 26 meV of the edge, uncorrected for the cell's charge, and a point charge's Sommerfeld factor at HSE06's harmonic mean mass. That analysis is by our own code. There is no spin–orbit coupling, dispersion term, vibrational entropy or narrowing of the gap by vibrations.", "lab_check": {"result": "This kind missed most of the marks that were set before it was compared with measurements. Only its levels passed. The figures are HSE06's, mostly for Si, Ge and GaN, and no gate oxide or silicon nitride was checked.", "levels": "Passed in HSE06 and DD-r²SCAN, and missed in the other two. 55 of 57 were found, and missed by 0.13 eV on average (10% of the gap), and by up to 0.67. DD-r²SCAN's missed by 0.13, HISS's by 0.18 and r²SCAN's by 0.28. Differences within a host missed by 0.14 eV, which is 90% of their mean size, though those over 0.2 eV had the right sign in 93% of pairs. The only three in oxides (Ga₂O₃ and ZnO) were all about 0.4 eV too shallow (34 to 71% of their depth). HSE06's gaps of GaN and AlN are 8% too narrow, and the other hybrids' 5 to 16% too wide. Oxides' gaps may be further off.", "relaxation_energies": "Missed. 20 were too large by 0.17 eV on average (53% of the measured mean), as an offset and not a factor, and the other hybrids' were larger still. In GaN about 0.07 eV of that comes from how the measured ones are defined. Changes within a host were good to 28%, and those over 0.1 eV had the right sign in 96% of pairs. Ten phonon energies were 37% too low, largely as they leave out the ions beyond the cell.", "light": "Missed. All 16 energies were too low, by 0.45 eV on average (17%; DD-r²SCAN's missed by 12% and HISS's by 11%) and by up to 1.3 in ZnO, though changes over 0.2 eV within a host all had the right sign. Ten widths in GaN were within 11% on average, but their order was unreliable.", "cross_sections": "Missed badly. 30 of 44 got a value. The 16 that release under three times their relaxation energy were off by a median factor of 10, and by up to 10⁵. The other 14 were off by a median factor of about 6,000, and by up to 10¹⁰ or more, nearly all too low, as were all 7 at attractive centres.", "barriers": "Missed. The cross-sections' own had a value for only 11, which missed by 0.02 eV on average, or as much as their size. Of the 16 classical barriers on the curves, 8 were under 0.1 eV, and the rest were 0.12 to 2.3 eV. So a high barrier or a small cross-section here doesn't show that the real capture is slow."}, "known_error": "A random sample, of 69 levels of 25 defects, was repeated in HSE06 in a cell about twice as large, at one k-point. In gaps over 2 eV the levels moved by 0.3% of the gap on average, the relaxation energies by 1.5% of their mean and the barriers by 5% of theirs. In narrower gaps those were 1.3%, 7% and 27%, the last mostly in a few cases. Cross-sections typically moved under twofold, but at worst by over 10⁵ (in Ge). By the later, fuller set of those repeats, about one in nine distances between the minima, and one in seven Huang–Rhys factors, moved by 10% or more. Searching 26 crossings in all coordinates changed their barriers by about 20% of their mean, and lowered 5 by over 0.1 eV. In a small cell, VASP's HSE06 repeated 172 sums of the two relaxation energies to 0.3% of their mean in the wider gaps, and to 0.5% in the narrower. In one more it ended in another electronic state, and was 55% higher. A barrier that rests on an extended curve is rough. Searching 61 defects again, with three times the random moves, found a lower state at 7 of their 183 stable charges (4%).", "definitions": "Q is the mass-weighted distance along the straight line from the higher charge's minimum (x = 0) to the lower's (x = 1). A charge's relaxation energy is its energy at the other's structure above its own minimum. Its phonon energy is from the cell's curvature along Q about that minimum, and its Huang–Rhys factor counts the phonons in its relaxation. A barrier on the curves is the least classical energy at which the two states meet, with the carrier at its band's edge. Tunnelling or a crossing off the line can make a real activation energy far lower, and a repulsive centre's field adds to it. Marcus's is (released − λ)²/4λ, for the mean relaxation energy λ, where the two are within twofold. A capture is inverted if it releases more than the final charge's relaxation energy. Light's energies are vertical ones, between the level and that band's edge. They're given where they lie in the gap and both charges keep the carrier on the defect, and don't show that it glows. A width is at half height, for a Gaussian. It takes one vibration along the line for all those in the cell, and so is narrower than they would give wherever soft and stiff ones both take part. A cross-section is for direct capture by many phonons alone, into one final structure, and is the coefficient over √(3kT/m), with the density-of-states mass. It leaves out capture through excited or hydrogen-like states, other vibrations, Auger capture and light, so a real one can be far larger. The carrier is taken to be in its band, though many oxides trap holes by themselves. A host's atom between the sites, with an empty site beside it, has sometimes just swung aside by about 1 Å, with its bonds whole. A small v is a vacancy.", "notes_with_values_in_HSE06_unless_they_name_another_method": ["Some of these results are doubtful; see the notes after them."], "band_gap_eV": {"HSE06": 5.77, "DD-r²SCAN": 6.95, "HISS": 6.62, "r²SCAN": 4.99}, "level_above_valence_band_eV": {"HSE06": 1.95, "DD-r²SCAN": 2.59, "HISS": 2.53, "r²SCAN": 1.4}, "distance_between_the_minima_u½Å": {"HSE06": 1.01, "DD-r²SCAN": 1.01, "HISS": 1.01, "r²SCAN": 0.99}, "longest_move_of_an_atom_Å": {"HSE06": 0.07, "DD-r²SCAN": 0.07, "HISS": 0.07, "r²SCAN": 0.07}, "part_of_each_relaxation_energy_from_ions_beyond_the_cell_eV": 0.21, "states": [{"charge": 0, "net_spin_μB": 1, "structure_in_HSE06": "One Ge lies on a 4-fold site of Si, with 3 N at 1.82 to 1.83 Å and 1 C at 1.86 Å. One C lies on a 3-fold site of N, with 2 Si at 1.80 Å and 1 Ge at 1.86 Å. Those two atoms are 1.86 Å apart.", "relaxation_energy_eV": {"HSE06": 0.76, "DD-r²SCAN": 0.8, "HISS": 0.82, "r²SCAN": 0.7}, "phonon_energy_meV": {"HSE06": 66, "DD-r²SCAN": 68, "HISS": 70, "r²SCAN": 65}, "Huang_Rhys_factor": {"HSE06": 9.9, "DD-r²SCAN": 10.0, "HISS": 10.0, "r²SCAN": 9.2}}, {"charge": -1, "net_spin_μB": 0, "structure_in_HSE06": "One Ge lies on a 4-fold site of Si, with 1 C at 1.80 Å and 3 N at 1.84 to 1.85 Å. One C lies on a 3-fold site of N, with 2 Si at 1.73 Å and 1 Ge at 1.80 Å. Those two atoms are 1.80 Å apart.", "relaxation_energy_eV": {"HSE06": 0.78, "DD-r²SCAN": 0.82, "HISS": 0.83, "r²SCAN": 0.75}, "phonon_energy_meV": {"HSE06": 70, "DD-r²SCAN": 72, "HISS": 73, "r²SCAN": 69}, "Huang_Rhys_factor": {"HSE06": 9.8, "DD-r²SCAN": 10.0, "HISS": 10.0, "r²SCAN": 9.4}}], "electron_capture": {"reaction": "C_N–Ge_Si(0) + e⁻ → C_N–Ge_Si(-1)", "centre": "neutral", "energy_released_eV": {"HSE06": 3.82, "DD-r²SCAN": 4.36, "HISS": 4.09, "r²SCAN": 3.59}, "barrier_on_the_curves_eV": {"HSE06": "over 2.5", "DD-r²SCAN": "over 2.5", "HISS": "over 2.5", "r²SCAN": "over 2.5"}, "Marcus's_barrier_eV": {"HSE06": "over 2.5", "DD-r²SCAN": "over 2.5", "HISS": "over 2.5", "r²SCAN": "over 2.5"}, "emitted_light_eV": {"HSE06": 3.03, "DD-r²SCAN": 3.54, "HISS": 3.26, "r²SCAN": 2.84}, "its_width_at_0_K_eV": {"HSE06": 0.61, "DD-r²SCAN": 0.62, "HISS": 0.63, "r²SCAN": 0.59}, "absorbed_light_that_frees_the_carrier_eV": {"HSE06": 4.58, "DD-r²SCAN": 5.16, "HISS": 4.91, "r²SCAN": 4.29}, "doubts_on_the_cross_section": "In HSE06 the capture releases over three times its relaxation energy, where one vibration gives far too little, and other routes usually take over.", "direct_multiphonon_cross_section_at_300_K_cm²": {"HSE06": "under 1e-24", "DD-r²SCAN": "under 1e-24", "HISS": "under 1e-24", "r²SCAN": "under 1e-24"}, "in_HSE06": {"coupling_eV_per_u½Å": 0.01, "coupling_taken_at": "C_N–Ge_Si(-1)", "Sommerfeld_factor_at_300_K": 1.0}}, "hole_capture": {"reaction": "C_N–Ge_Si(-1) + h⁺ → C_N–Ge_Si(0)", "centre": "attractive", "energy_released_eV": {"HSE06": 1.95, "DD-r²SCAN": 2.59, "HISS": 2.53, "r²SCAN": 1.4}, "barrier_rests_on_an_extended_curve_in": "HSE06, DD-r²SCAN, HISS and r²SCAN", "Marcus's_barrier_eV": {"HSE06": 0.45, "DD-r²SCAN": 0.99, "HISS": 0.88, "r²SCAN": 0.16}, "emitted_light_eV": {"HSE06": 1.19, "DD-r²SCAN": 1.79, "HISS": 1.71, "r²SCAN": 0.7}, "its_width_at_0_K_eV": {"HSE06": 0.59, "DD-r²SCAN": 0.61, "HISS": 0.63, "r²SCAN": 0.55}, "absorbed_light_that_frees_the_carrier_eV": {"HSE06": 2.73, "DD-r²SCAN": 3.41, "HISS": 3.37, "r²SCAN": 2.15}, "doubts_on_the_cross_section": "An attractive centre often captures much faster through its hydrogen-like states.", "direct_multiphonon_cross_section_at_300_K_cm²": {"HSE06": 1.5e-16, "DD-r²SCAN": 2.6e-19, "HISS": 1.1e-18, "r²SCAN": 8.5e-15}, "its_range_among_the_hybrids_in_decades": 2.8, "in_HSE06": {"coupling_eV_per_u½Å": 0.056, "coupling_taken_at": "C_N–Ge_Si(0)", "Sommerfeld_factor_at_300_K": 21.0, "coefficient_at_300_K_cm³_per_s": 1.7e-09, "cross_section_cm²": {"150 K": 2.2e-16, "450 K": 1.7e-16}, "its_activation_energy_near_300_K_eV": 0.0}}, "agreement_between_methods": {"the_level_lies": {"in the gap's lower half": "HSE06, DD-r²SCAN, HISS and r²SCAN"}, "the_lower_barrier_on_the_curves_is": {"the hole's": "HSE06, DD-r²SCAN, HISS and r²SCAN"}, "the_electron's_capture_is": {"inverted": "HSE06, DD-r²SCAN, HISS and r²SCAN"}, "the_hole's_capture_is": {"inverted": "HSE06, DD-r²SCAN, HISS and r²SCAN"}, "range_of_λ_among_the_hybrids_as_percent_of_its_mean": 7}, "atoms_in_HSE06": {"orbital_that_takes_the_carrier": "By Löwdin's projections at x = 0.5 and one k-point, which can make like atoms differ, it has 69% on C1 (mostly p), and 1% on the half of the atoms that is furthest from the defect.", "bonds_and_near_distances_that_change_most_Å_from_0_to_-1": ["Si2–C1 1.804 → 1.729", "Si1–C1 1.800 → 1.734", "Ge1–C1 1.864 → 1.802", "N6–Si3 1.733 → 1.763", "Si1–N5 1.729 → 1.756", "Si2–N4 1.718 → 1.744"], "columns": "atom | place at x = 0, in Å from the defect's middle | move to x = 1, in Å | moments at x = 0 and 1, in μB | Bader charges likewise", "nearest_atoms": ["Ge1 | -0.01 0.51 0.78 | 0.01 -0.04 -0.05 | 0.05 0.00 | 2.12 2.09", "C1 | 0.01 -0.51 -0.78 | -0.01 -0.01 0.00 | 0.60 0.00 | -1.95 -2.50", "Si1 | 0.00 0.54 -2.25 | 0.01 -0.04 0.06 | 0.06 0.00 | 3.14 3.13", "Si2 | 0.20 -2.30 -0.72 | 0.01 0.07 0.00 | 0.06 0.00 | 3.15 3.14", "N1 | -1.46 1.61 0.77 | 0.01 0.00 0.02 | 0.01 0.00 | -2.17 -2.19", "N2 | 0.05 -0.49 2.31 | 0.01 0.00 -0.01 | 0.00 0.00 | -2.17 -2.19", "N3 | 1.46 1.58 0.76 | -0.01 0.03 0.01 | 0.02 0.00 | -2.18 -2.20", "N4 | -1.41 -2.90 -0.71 | 0.02 -0.01 0.00 | 0.01 0.00 | -2.39 -2.40", "N5 | -1.39 1.56 -2.19 | 0.01 0.00 -0.01 | 0.01 0.00 | -2.39 -2.39", "Si3 | -2.75 -1.82 -0.71 | 0.05 0.01 0.00 | 0.01 0.00 | 3.19 3.18", "N6 | -4.16 -2.82 -0.71 | 0.02 0.00 0.00 | 0.00 0.00 | -2.39 -2.39"]}, "curves_in_HSE06": {"columns": "x | Q in u½Å | the cell's energy in eV above its own minimum, of C_N–Ge_Si(0) | of C_N–Ge_Si(-1). Brackets mark a point that the curve leaves out, as one charge's electrons are changing their state there or before it, and a dash one that wasn't obtained.", "points": ["-2.28 | -2.32 | 2.588 | 5.555", "-1.65 | -1.68 | 1.390 | 3.750", "-1.07 | -1.08 | 0.592 | 2.345", "-0.51 | -0.51 | 0.136 | 1.281", "0.00 | 0.00 | 0.000 | 0.578", "0.25 | 0.25 | 0.034 | 0.329", "0.50 | 0.51 | 0.137 | 0.148", "0.75 | 0.76 | 0.309 | 0.037", "1.00 | 1.01 | 0.553 | 0.000", "1.48 | 1.51 | 1.223 | 0.145", "1.98 | 2.01 | (2.130) | 0.608", "2.48 | 2.51 | (3.110) | 1.409", "2.99 | 3.03 | – | 2.610"]}, "host_crystal": {"primitive_cell_Å": ["0.0000 0.0000 -2.9061", "3.8027 -6.5865 0.0000", "-7.6055 0.0000 0.0000"], "supercell_matrix": [[0, 2, 1], [0, 1, -1], [-4, -1, 0]], "nearest_image_Å": 13.2, "means_over_directions_in_r²SCAN": {"optical_permittivity": 4.02, "static_permittivity": 7.75, "mean_longitudinal_optical_phonon_meV": 130}, "masses_of_one_band_and_valley_in_HSE06": {"electron": {"density_of_states": 0.71, "harmonic_mean": 0.47}, "hole": {"density_of_states": 1.0, "harmonic_mean": 0.96}}}, "notes_on_the_results": {"notes_with_values_in_HSE06_unless_they_name_another_method": ["This C_N–Ge_Si(0) lies 0.09 eV above the lowest that was found at that charge, which lies on site 1 of N's 2 kinds (3 Si at a mean 1.73 Å in the crystal). The level between the two charges' lowest states, which needs a change of site, is at 2.04 eV from the valence band's edge."]}, "run_times": ["HSE06 relaxation and search for lower electronic states in our DFT code, 4 runs (168 atoms): 17 to 24 s each on one H100.", "HSE06 in our DFT code: both charges' relaxations, the points of both curves, and the searches for lower electronic states (168 atoms): 142 s on one H100.", "HSE06 relaxation of the perfect supercell, and band edges in the primitive cell, in our DFT code (168 atoms): 27 s on one H200.", "HSE06 electron–phonon couplings with the band edges in our DFT code (168 atoms): 101 s on one H100.", "DD-r²SCAN in our DFT code: both charges' relaxations, the points of both curves, and the searches for lower electronic states (168 atoms): 156 s on one H100.", "DD-r²SCAN relaxation of the perfect supercell, and band edges in the primitive cell, in our DFT code (168 atoms): 17 s on one H200.", "HISS in our DFT code: both charges' relaxations, the points of both curves, and the searches for lower electronic states (168 atoms): 165 s on one H100.", "HISS relaxation of the perfect supercell, and band edges in the primitive cell, in our DFT code (168 atoms): 37 s on one H200.", "r²SCAN in our DFT code: both charges' relaxations, the points of both curves, and the searches for lower electronic states (168 atoms): 493 s on 32 vCPUs (AMD EPYC 9755).", "r²SCAN relaxation of the perfect supercell, and band edges in the primitive cell, in our DFT code (168 atoms): 12 s on 32 vCPUs (AMD EPYC)."]}